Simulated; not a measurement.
{"formula": "Y3MnNi8", "space_group": "R3m", "property": "Bader charges", "method": {"name": "r²SCAN, with Bader's analysis of the density", "program": "our DFT code", "known_error": "In our tests on over 100 crystals, our DFT code's and VASP's mean charges of an element differed by 0.01 e in the median, and by about 0.3 e at most, in perchlorates, where our DFT code's match a calculation with all the electrons."}, "notes": ["Sites are numbered by element in the order of the structure's list, and are given only where an element's atoms differ by 0.05 e or more.", "A Bader charge is not an oxidation state: in a salt it's usually smaller, and in an alloy it also counts how the atoms share the space.", "Our own script averages the atoms' charges, and gives any maximum of the density on a bond between two like atoms of a non-metal or metalloid to those atoms.", "Electrons between the atoms, as in an electride, count as an atom's unless the density has a maximum there.", "The remaining notes are on the crystal's structure and ground state.", "r²SCAN can give a metal moments that are too large, or that the real one lacks, and can choose the wrong order."], "structure": {"cell": {"a": 4.951, "c": 24.34}, "sites": [["Y", "3a", 0, 0, 0], ["Y", "3a", 0, 0, 0.1284], ["Y", "3a", 0, 0, 0.5129], ["Mn", "3a", 0, 0, 0.6346], ["Ni", "3a", 0, 0, 0.3171], ["Ni", "3a", 0, 0, 0.8175], ["Ni", "9b", 0.1681, 0.8319, 0.3993], ["Ni", "9b", 0.168, 0.832, 0.9025]], "relaxed_in": "r²SCAN", "starting_structure": "a calculated one from the Alexandria database"}, "values": {"mean_charges_e": {"Y": 1.52, "Mn": 0.47, "Ni": -0.63}, "charges_of_unlike_sites_e": {"Ni1": -0.53, "Ni2": -0.72, "Ni3": -0.64, "Ni4": -0.62}, "mean_basin_volumes_Å3": {"Y": 14.1, "Mn": 13.9, "Ni": 14.5}}, "ground_state": {"method": "r²SCAN", "program": "our DFT code", "energy_above_hull_meV_per_atom": 14, "magnetic_order": "ferromagnetic"}, "run_times": {"this_property": ["Our DFT code, r²SCAN single point with Bader charges (12 atoms, 784 k-points, spin-polarised): 76 s on 16 vCPUs (AMD EPYC)."]}}